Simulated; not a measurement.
{"material": "amorphous SiO₂/largely crystalline HfO₂ with an oxide layer of 75% Ba and 25% Tb", "family": "dipole layers between amorphous silica and largely crystalline hafnia", "design": {"dopant": "Tb", "codopant": "Ba", "share": 75}, "added_cations_1e14_per_cm2": {"Ba": 5.44, "Tb": 1.81}, "method": "Learned potentials made this structure. NEP89 quenched the two films, and PET-MAD relaxed them, and then, with every mass set to 25 u, melted the middle of the stack at 5000 K, held it at 3200 K for 4.5 ps, cooled it to 1400 K in 9 ps and then to 100 K, and relaxed it. r²SCAN in our DFT code at 500 eV (PAW, Γ point, dipole correction) then relaxed it for up to 12 steps, towards 0.12 eV/Å. Atoms tagged 0 stayed where the potentials put them, and those tagged 2 moved as one body. The undoped stacks' and crystalline oxides' values were calculated beforehand in our DFT code, with the same PAW files. A threshold shift is the vacuum step of a blank, which is the same stack with a layer of HfO₂, less this stack's. The learned potential is poor for open 4f shells, so it melted Y in place of Tb, and only the DFT relaxation tells the two apart. There Tb is trivalent, with its 4f electrons held in the core, so their levels are left out of the gap.", "check_against_measurements": "This method missed its check: for six elements, differences between mean shifts were 0.32 V off, where 0.25 was allowed and predicting no change gives 0.44. That supports a large change's direction, and not its size. The other quantities are unchecked. No measured shift was compared for Ba. No measured shift was compared for Tb.", "limits": "There is no silicon channel, gate metal or fixed charge, and the layer was put at the interface by hand. The potentials have no explicit long-range electrostatics. PET-MAD's energies favour large dipoles more than r²SCAN's do, so it probably exaggerates differences between layers. The slab's free faces can set its gap. The melt's height is fixed by an assumed volume for each oxide, which the added thickness mostly repeats.", "note": "This is one small glass. Its step scatters from glass to glass by 0.6 to 1.2 V, depending on the layer, so only the mean of many is a prediction. A state's shares are as our DFT code divides it among the atoms, and another division would give other shares.", "caution": "Some of these results are doubtful; see the notes after them.", "zero_of_the_shifts": "The blank only adds HfO₂ to HfO₂, which should shift nothing, yet its vacuum step lies 0.26 ± 0.05 V from that of the stack with no layer, for an unknown cause. So the zero of these shifts is unsure by about that much, and those from the blank were mostly more negative than the measured ones.", "threshold_shift_of_all_cells_V": {"mean": -1.059, "standard_error": 0.084, "cells": 127, "mean_from_the_stack_with_no_layer": -0.798}, "r2SCAN": {"vacuum_step_hafnia_less_silica_eV": -1.958, "slab_gap_eV": 3.583, "highest_filled_state_shares": {"Si": 0.05, "O": 0.9, "Hf": 0.0, "Ba": 0.05, "Tb": 0.0}, "lowest_empty_state_shares": {"Si": 0.02, "O": 0.54, "Hf": 0.28, "Ba": 0.16, "Tb": 0.01}, "threshold_shift_V": 0.026, "largest_force_left_eV_per_angstrom": 0.084, "dopants": {"Ba": {"effective_coordination_number": 5.22, "oxygen_bond_angstrom": 2.697, "share_of_its_oxygens_on_Si": 0.62, "share_of_its_oxygens_on_Hf": 0.38}, "Tb": {"effective_coordination_number": 5.31, "oxygen_bond_angstrom": 2.252, "share_of_its_oxygens_on_Si": 0.55, "share_of_its_oxygens_on_Hf": 0.36}}, "Si_O_Si_bridges": 42, "oxygens_on_one_Si": 12, "O_O_bonds": 0}, "structure_from_the_learned_potentials": {"cell_angstrom": [10.5, 10.5, 30.0], "elements": "Si O O O O Si Si O O O Si O Si O O Si Si O Si Si O O O O O O O Si O O Si O O O O O O O Si O Si Si O O Si O Si O O O O Si O O O O Si O O O Si O O Si O O Si O O Si Si Si O Hf Hf O O O O O O O O Hf O Hf O O O O O Hf O Hf O Hf O O O O O Hf Hf O O Hf Hf O O O O O Hf Hf O O O O Hf Hf O O O O Hf Hf O O O O Hf Hf O O Hf Hf O Hf Hf O O O Hf O O Ba Ba O O Tb O O Ba O O O O Ba Tb Ba Ba", "tags": "00000101101101110010101010110010110000110110010101101101111000011010010022122212111111222121212112212111221211122211112212211211122222211221221111111111111111111", "positions_angstrom": [[2.89, 8.423, 6.006], [7.888, 6.806, 6.354], [8.286, 2.009, 7.332], [9.665, 8.575, 5.858], [4.387, 8.602, 5.43], [9.643, 5.212, 9.964], [6.776, 9.222, 8.887], [4.152, 3.216, 10.254], [4.647, 6.804, 13.87], [8.072, 8.752, 8.023], [4.15, 0.957, 17.042], [0.514, 5.905, 10.551], [1.938, 3.24, 7.073], [7.28, 10.362, 9.908], [2.292, 6.393, 12.606], [1.187, 5.424, 11.961], [1.843, 8.073, 8.547], [3.144, 2.26, 6.593], [6.455, 9.822, 13.527], [1.388, 6.0, 6.548], [6.43, 2.14, 10.662], [4.971, 0.527, 5.84], [4.215, 8.049, 11.598], [1.742, 9.541, 5.648], [8.57, 5.591, 11.132], [8.966, 5.626, 8.542], [3.034, 0.915, 15.901], [9.022, 6.239, 12.582], [0.643, 9.047, 8.006], [0.4, 2.81, 6.769], [0.76, 2.597, 9.504], [2.182, 4.626, 6.31], [5.928, 6.105, 11.801], [9.57, 7.728, 12.635], [7.006, 9.18, 5.595], [5.868, 2.868, 6.285], [1.496, 6.551, 8.079], [10.315, 5.756, 6.25], [3.423, 7.51, 12.9], [6.262, 8.013, 9.876], [8.16, 8.385, 6.429], [7.455, 0.984, 11.108], [8.977, 1.293, 11.402], [10.125, 0.452, 6.378], [8.85, 5.644, 6.919], [1.722, 1.87, 10.587], [0.329, 9.528, 6.468], [1.925, 8.353, 10.081], [4.987, 1.571, 8.344], [10.072, 3.635, 9.877], [2.03, 4.074, 11.748], [9.874, 1.693, 7.35], [4.951, 9.95, 14.033], [6.64, 8.526, 12.499], [2.157, 7.042, 5.57], [6.854, 0.582, 12.574], [5.788, 7.703, 11.38], [5.812, 4.645, 14.447], [1.769, 7.35, 16.9], [5.635, 9.435, 7.76], [4.702, 1.822, 6.752], [6.578, 3.609, 8.646], [3.113, 8.473, 7.623], [6.035, 5.839, 13.415], [3.452, 2.012, 12.567], [1.97, 3.516, 8.658], [2.942, 2.798, 11.299], [10.328, 1.296, 8.835], [8.047, 4.34, 6.455], [5.492, 2.667, 9.485], [7.188, 3.207, 7.177], [5.518, 9.542, 6.147], [3.522, 2.128, 22.742], [0.021, 0.658, 24.135], [1.545, 7.55, 18.802], [7.017, 2.128, 22.746], [5.266, 4.615, 24.512], [5.272, 7.056, 24.563], [5.261, 8.76, 20.893], [5.273, 9.865, 24.508], [0.078, 3.512, 18.873], [5.244, 10.273, 17.02], [8.76, 8.808, 20.863], [3.523, 9.961, 20.396], [0.661, 0.187, 13.765], [10.471, 4.912, 20.354], [0.018, 4.656, 22.555], [0.016, 7.379, 22.75], [0.026, 9.907, 22.551], [8.802, 0.792, 20.494], [1.774, 9.862, 24.506], [5.412, 7.467, 19.062], [3.519, 4.656, 22.556], [3.515, 4.792, 20.511], [0.019, 2.13, 22.749], [7.166, 4.891, 20.439], [1.765, 8.767, 20.846], [3.519, 7.377, 22.752], [8.767, 4.615, 24.51], [8.786, 3.541, 20.82], [7.024, 7.375, 22.743], [1.76, 2.232, 19.328], [8.807, 7.616, 19.13], [1.974, 5.972, 20.09], [1.773, 1.804, 24.558], [3.522, 0.658, 24.133], [5.419, 2.35, 19.177], [8.765, 7.06, 24.57], [6.942, 8.9, 18.934], [5.154, 0.794, 20.535], [8.708, 1.452, 16.984], [3.525, 9.902, 22.551], [7.02, 5.909, 24.139], [8.768, 3.245, 23.037], [8.821, 6.072, 20.744], [3.542, 8.459, 18.907], [5.121, 5.998, 20.373], [1.907, 0.802, 20.713], [7.018, 0.66, 24.137], [8.769, 8.495, 23.034], [5.338, 3.52, 20.881], [1.767, 4.612, 24.511], [8.773, 9.868, 24.503], [10.341, 6.296, 18.792], [8.882, 2.111, 18.867], [1.769, 8.493, 23.034], [6.978, 1.047, 18.861], [7.191, 6.323, 18.933], [3.391, 0.911, 18.567], [5.267, 1.808, 24.565], [5.268, 3.247, 23.037], [5.272, 8.493, 23.036], [1.763, 7.054, 24.564], [7.02, 9.905, 22.554], [0.015, 5.908, 24.14], [6.985, 10.222, 20.475], [1.734, 3.521, 20.929], [1.77, 3.246, 23.035], [3.516, 5.907, 24.142], [0.015, 8.881, 18.894], [8.767, 1.808, 24.564], [7.02, 4.653, 22.555], [0.07, 10.175, 20.444], [7.082, 3.605, 18.823], [10.371, 5.266, 12.993], [9.209, 1.617, 13.983], [7.516, 5.561, 16.542], [4.96, 2.381, 17.127], [7.727, 6.064, 13.645], [7.458, 10.103, 16.957], [7.563, 9.841, 14.736], [8.54, 8.024, 17.091], [0.021, 9.622, 10.969], [5.079, 6.504, 17.319], [0.204, 1.033, 18.872], [3.464, 3.537, 18.948], [2.61, 8.606, 13.738], [3.917, 8.372, 16.016], [2.867, 0.369, 13.79], [3.867, 4.51, 16.04], [0.02, 8.454, 14.963]]}, "structure_after_r2SCAN": {"cell_angstrom": [10.5, 10.5, 30.0], "elements": "Si O O O O Si Si O O O Si O Si O O Si Si O Si Si O O O O O O O Si O O Si O O O O O O O Si O Si Si O O Si O Si O O O O Si O O O O Si O O O Si O O Si O O Si O O Si Si Si O Hf Hf O O O O O O O O Hf O Hf O O O O O Hf O Hf O Hf O O O O O Hf Hf O O Hf Hf O O O O O Hf Hf O O O O Hf Hf O O O O Hf Hf O O O O Hf Hf O O Hf Hf O Hf Hf O O O Hf O O Ba Ba O O Tb O O Ba O O O O Ba Tb Ba Ba", "tags": "00000101101101110010101010110010110000110110010101101101111000011010010022122212111111222121212112212111221211122211112212211211122222211221221111111111111111111", "positions_angstrom": [[2.89, 8.423, 6.006], [7.888, 6.806, 6.354], [8.286, 2.009, 7.332], [9.665, 8.575, 5.858], [4.387, 8.602, 5.43], [9.676, 5.188, 9.931], [6.776, 9.222, 8.887], [4.164, 3.231, 10.223], [4.754, 6.568, 13.763], [8.072, 8.752, 8.023], [4.632, 0.824, 16.768], [0.559, 5.865, 10.515], [1.938, 3.24, 7.073], [7.279, 10.364, 9.887], [2.326, 6.33, 12.559], [1.22, 5.368, 11.917], [1.843, 8.073, 8.547], [3.144, 2.26, 6.593], [6.647, 9.692, 13.39], [1.388, 6.0, 6.548], [6.426, 2.127, 10.671], [4.971, 0.527, 5.84], [4.308, 7.907, 11.552], [1.742, 9.541, 5.648], [8.624, 5.568, 11.11], [8.966, 5.626, 8.542], [3.4, 0.802, 15.752], [9.09, 6.214, 12.544], [0.643, 9.047, 8.006], [0.4, 2.81, 6.769], [0.774, 2.574, 9.49], [2.182, 4.626, 6.31], [6.034, 5.97, 11.68], [9.665, 7.684, 12.598], [7.006, 9.18, 5.595], [5.868, 2.868, 6.285], [1.496, 6.551, 8.079], [10.315, 5.756, 6.25], [3.541, 7.35, 12.854], [6.297, 7.952, 9.797], [8.16, 8.385, 6.429], [7.506, 0.999, 11.055], [9.03, 1.34, 11.304], [10.125, 0.452, 6.378], [8.85, 5.644, 6.919], [1.752, 1.832, 10.548], [0.329, 9.528, 6.468], [1.952, 8.336, 10.083], [4.987, 1.571, 8.344], [10.088, 3.614, 9.856], [2.032, 4.0, 11.737], [9.874, 1.693, 7.35], [5.148, 9.802, 13.898], [6.783, 8.403, 12.36], [2.157, 7.042, 5.57], [7.004, 0.51, 12.522], [5.879, 7.572, 11.293], [5.966, 4.401, 14.247], [2.407, 6.805, 16.73], [5.635, 9.435, 7.76], [4.702, 1.822, 6.752], [6.578, 3.609, 8.646], [3.113, 8.473, 7.623], [6.142, 5.65, 13.283], [3.522, 1.974, 12.505], [1.97, 3.516, 8.658], [2.973, 2.755, 11.253], [10.328, 1.296, 8.835], [8.047, 4.34, 6.455], [5.505, 2.663, 9.478], [7.188, 3.207, 7.177], [5.518, 9.542, 6.147], [4.072, 1.853, 22.464], [0.571, 0.383, 23.857], [2.101, 7.23, 18.581], [7.567, 1.852, 22.469], [5.816, 4.34, 24.234], [5.822, 6.781, 24.285], [5.805, 8.49, 20.633], [5.823, 9.59, 24.23], [0.634, 3.247, 18.586], [5.727, 10.146, 16.749], [9.317, 8.522, 20.571], [4.068, 9.712, 20.131], [0.858, -0.005, 13.602], [11.006, 4.628, 20.087], [0.568, 4.381, 22.277], [0.566, 7.104, 22.472], [0.576, 9.632, 22.273], [9.356, 0.504, 20.217], [2.324, 9.587, 24.228], [5.948, 7.204, 18.83], [4.068, 4.381, 22.278], [4.055, 4.514, 20.246], [0.569, 1.855, 22.471], [7.698, 4.625, 20.161], [2.305, 8.485, 20.584], [4.069, 7.102, 22.474], [9.317, 4.34, 24.232], [9.328, 3.25, 20.532], [7.574, 7.1, 22.466], [2.302, 1.961, 19.052], [9.351, 7.335, 18.824], [2.504, 5.696, 19.883], [2.323, 1.528, 24.28], [4.072, 0.382, 23.855], [5.958, 2.089, 18.886], [9.315, 6.785, 24.292], [7.453, 8.655, 18.666], [5.698, 0.524, 20.262], [9.22, 1.221, 16.72], [4.075, 9.627, 22.274], [7.57, 5.634, 23.861], [9.318, 2.97, 22.759], [9.355, 5.776, 20.477], [4.074, 8.223, 18.656], [5.654, 5.722, 20.119], [2.442, 0.52, 20.434], [7.568, 0.385, 23.86], [9.319, 8.22, 22.757], [5.869, 3.238, 20.596], [2.317, 4.337, 24.233], [9.323, 9.593, 24.225], [10.882, 6.013, 18.546], [9.44, 1.844, 18.613], [2.319, 8.218, 22.756], [7.53, 0.811, 18.621], [7.712, 6.073, 18.681], [3.953, 0.712, 18.332], [5.817, 1.533, 24.287], [5.818, 2.972, 22.759], [5.822, 8.218, 22.758], [2.313, 6.779, 24.286], [7.57, 9.63, 22.276], [0.564, 5.633, 23.862], [7.526, 9.96, 20.209], [2.281, 3.232, 20.66], [2.32, 2.97, 22.757], [4.066, 5.632, 23.864], [0.591, 8.597, 18.579], [9.317, 1.533, 24.286], [7.57, 4.378, 22.278], [0.621, 9.88, 20.152], [7.613, 3.364, 18.537], [10.422, 5.225, 12.974], [9.429, 1.464, 13.862], [7.796, 5.203, 16.285], [5.466, 2.226, 16.852], [7.793, 6.001, 13.58], [7.932, 9.87, 16.727], [7.798, 9.655, 14.547], [9.039, 7.756, 16.83], [0.043, 9.605, 10.926], [5.571, 6.278, 17.092], [0.743, 0.756, 18.595], [3.962, 3.317, 18.656], [2.841, 8.446, 13.777], [4.367, 8.212, 15.873], [3.061, 0.228, 13.655], [4.022, 4.407, 15.934], [0.378, 8.2, 14.827]]}, "notes_on_the_results": {"known_limit": "Where our DFT code holds a lanthanide's 4f shell in the core, it uses pslibrary's PAW files with an added f projector. That projector was set by agreement with VASP, so a repeat in VASP isn't wholly independent. "}, "run_times": ["melt and quench of 2 cells with the learned potential PET-MAD, 64 runs (161 atoms): 2,252 to 5,806 s each on 4 vCPUs (AMD EPYC, Intel Xeon).", "r²SCAN relaxation in our DFT code, 127 runs (161 atoms): 147 to 1,047 s each on 16 vCPUs (AMD EPYC, Intel Xeon).", "HSE06 single point in our DFT code, 4 runs (161 atoms): 501 to 868 s each on 16 vCPUs (AMD EPYC, Intel Xeon)."]}